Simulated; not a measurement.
{"formula": "Y3PdZn", "space_group": "Fmmm", "property": "electric field gradients and quadrupole couplings", "method": {"name": "r²SCAN", "program": "our DFT code", "known_error": "These runs use our DFT code's usual PAW data, as the ground state did."}, "notes": ["The gradients are for atoms at rest. Vzz is the tensor's principal value of largest size. A coupling is the size of eQVzz/h, for the isotope's tabulated quadrupole moment Q (Stone, IAEA, INDC(NDS)-0833, 2021). A site's number counts its element's sites in the structure's order.", "The gradients are those of the magnetic state, whose order, uneven filling of the orbitals or slight distortion can give a site a gradient or an asymmetry that the structure's symmetry forbids. Where it makes a site's atoms differ, the largest is given. An NQR line leaves out the hyperfine field of that order, which would split it."], "caution": "Some of these results are doubtful; see the notes after them.", "structure": {"cell": {"a": 6.426, "b": 9.254, "c": 16.42}, "sites": [["Y", "8i", 0, 0, 0.1962], ["Y", "16m", 0, 0.1835, 0.401], ["Pd", "8f", 0.25, 0.25, 0.25], ["Zn", "8g", 0.1893, 0, 0]], "relaxed_in": "r²SCAN", "starting_structure": "a calculated one from the Alexandria database"}, "values": {"sites": {"Y1": {"Vzz_1e21_V_per_m2": -2.91, "asymmetry": 0.53}, "Y2": {"Vzz_1e21_V_per_m2": 5.83, "asymmetry": 0.27}, "Pd": {"Vzz_1e21_V_per_m2": 6.57, "asymmetry": 0.73, "isotope": "105Pd", "quadrupole_coupling_size_MHz": 105, "highest_NQR_line_MHz": 29.0}, "Zn": {"Vzz_1e21_V_per_m2": -0.16, "asymmetry": 1.0, "isotope": "67Zn", "quadrupole_coupling_size_MHz": 0.467, "highest_NQR_line_MHz": 0.124}}}, "ground_state": {"method": "r²SCAN", "program": "our DFT code", "energy_above_hull_meV_per_atom": 78, "magnetic_order": "ferromagnetic", "kind_of_order_is_decided_in_this_method": false}, "notes_on_the_results": {"notes": ["The gradient at Pd is what is left of large parts that cancel. In our repeats of gradients over 0.3 × 10²¹ V/m² that passed our other checks, our DFT code's and VASP's sizes differed by over a quarter at 3 of 36 sites of Pd.", "At Y1, Y2 and Pd, a coarser mesh of k-points may change the gradient by up to a quarter, or by 0.04 × 10²¹ V/m² where it is small.", "Where the asymmetry is near 1, Vzz's sign and axis say little.", "The remaining notes are on the crystal's structure and ground state.", "DFT often gives a metal weak moments that the real one lacks, so this one's may not be real."]}, "run_times": {"this_property": ["Our DFT code, r²SCAN single point with electric field gradients (10 atoms, 1,620 k-points, spin-polarised): 4.2 min on 16 vCPUs (Intel Xeon).", "Our DFT code, r²SCAN single point with electric field gradients on a coarser k-mesh as a check (10 atoms, 768 k-points, spin-polarised): 3.6 min on 16 vCPUs (Intel Xeon).", "Together these used 2.1 vCPU-hours."]}}